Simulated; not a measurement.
{"formula": "Y2PdPt3Al4", "space_group": "P-4m2", "property": "Bader charges", "method": {"name": "r²SCAN, with Bader's analysis of the density", "program": "our DFT code", "known_error": "In our tests on over 100 crystals, our DFT code's and VASP's mean charges of an element differed by 0.01 e in the median, and by about 0.3 e at most, in perchlorates, where our DFT code's match a calculation with all the electrons."}, "notes": ["Sites are numbered by element in the order of the structure's list, and are given only where an element's atoms differ by 0.05 e or more.", "A Bader charge is not an oxidation state: in a salt it's usually smaller, and in an alloy it also counts how the atoms share the space.", "Our own script averages the atoms' charges, and gives any maximum of the density on a bond between two like atoms of a non-metal or metalloid to those atoms.", "Electrons between the atoms, as in an electride, count as an atom's unless the density has a maximum there.", "The values leave out spin–orbit coupling."], "structure": {"cell": {"a": 4.2, "c": 10.367}, "sites": [["Y", "2g", 0, 0.5, 0.2525], ["Pd", "1a", 0, 0, 0], ["Pt", "1b", 0.5, 0.5, 0], ["Pt", "2g", 0, 0.5, 0.6362], ["Al", "1c", 0.5, 0.5, 0.5], ["Al", "1d", 0, 0, 0.5], ["Al", "2g", 0, 0.5, 0.8715]], "relaxed_in": "r²SCAN", "starting_structure": "a calculated one from the Alexandria database"}, "values": {"mean_charges_e": {"Y": 1.82, "Pd": -1.49, "Pt": -3.16, "Al": 1.83}, "charges_of_unlike_sites_e": {"Pt1": -2.35, "Pt2": -3.56}, "mean_basin_volumes_Å3": {"Y": 15.6, "Pd": 23.6, "Pt": 33.2, "Al": 7.1}}, "ground_state": {"method": "r²SCAN", "program": "our DFT code", "energy_above_hull_meV_per_atom": 14, "magnetic_order": "none"}, "run_times": {"this_property": ["Our DFT code, r²SCAN single point with Bader charges (10 atoms, 486 k-points): 46 s on 4 vCPUs (AMD EPYC)."]}}